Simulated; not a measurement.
{"property": "the formation energy and dipole of a step, from a vicinal face", "crystal": "fcc Cu", "terrace": "(111)", "step": "the open step along [11-2]", "vicinal_face": "(354)", "PBEsol_sizes_ang": {"terraces' width": 10.1, "step's period": 4.37, "step's height": 2.06}, "series": ["The open step along [11-2] on Cu(111), by the terraces' width", "The open step along [11-2] between (111) terraces, on the (354) faces of fcc crystals, by the crystal"], "method": "Plane-wave PAW DFT in VASP 6.6.1, in r²SCAN+rVV10, PBEsol, RPBE and LDA, with the dataset Cu (made for PBE), a cutoff of 400 eV and 0.3 eV of first-order Methfessel–Paxton smearing, from which the energies are extrapolated to none. In rVV10, b is 11.95. PBEsol relaxed the atoms, keeping their symmetry, until no force passed 0.008 eV/Å, with rough real-space projectors and 18 k-points in the whole zone. Each method's energy is a single point on that structure, stretched to the method's own bulk lattice, on 86 k-points in PBEsol and as dense a mesh in the others. Each slab's energy includes a small correction for the truncation of its Ewald sum. The runs have no spin. There is no spin–orbit, zero-point or thermal term. No reconstruction was tried, though some real faces and edges have one.", "definitions": "A vicinal face is a regular staircase of terraces and steps, each one layer high. The step's energy is the face's energy less that of its terraces, for each period or length of step, so it includes the steps' interaction at this spacing. The terraces' part is read from a straight line through the energies of relaxed flat slabs of 4 to 13 layers, whose single points have 1936 k-points, at as many Cu atoms for the area projected on the terrace. That fit, and the mean that gives the terrace's work function, weight the thicker slabs more. The dipole is the fall in the work function from the flat terrace's, times the face's area for each period of step and the vacuum's permittivity, and is positive with its positive end outward. Each slab was cut from the bulk crystal with a centre of inversion, so that its two faces are alike, and no atom is held. Lengths are in Å, and atoms are listed from the outermost in. Neighbours are those within 3.03 Å as cut. An atom's move and the mean change in its distances to them are from the slab as cut. Its d centre is the mean energy of its filled d states, relative to the Fermi level.", "known_errors": "This method missed our check against 13 measured step energies, some of which are free energies at high temperature. r²SCAN+rVV10's median error was 17% (PBEsol 11%, LDA 14%, RPBE 41%), within our mark of 20%, but only 61% of clearly different pairs came in the right order, where we asked for 80%. Its eight values on Cu, Ag, Pt and Pb were all within 20%, and two on TiN(100) within 31%. On Nb(110) it was five times the measured value, whose surface probably held oxygen. Its dipoles were 28% under the measured one on Cu(111), and 76% under on Pt(111). In PBEsol tests, steps' energies on Cu(111), Cu(100), Ru(0001), Mo(110) and Ir(111) stayed within ±1.5% in slabs 16 to 24 Å thick. Al's were up to 17% higher at 18 Å than at 24 Å with a denser k-mesh and wider smearing, and their dipoles were up to 3.5 times as large, or of the other sign. From 24 to 36 Å, four of Al's then stayed within ±3%, though their dipoles still moved by 10 to 28%. One on Ir(110) varied by ±9% from 18 to 30 Å, one on Pb(100) by ±10% from 18 to 24 Å, and one on Pb(111) by ±13% from 18 to 36 Å. On wide terraces of Cu and Ag, a k-mesh 1.7 times as dense each way moved them by 1 to 3%. Relaxing in each method moved those on Cu, Ru, Mo and TiN(100) by at most 0.5%. None of 13 steps found a lower structure when shaken in a cell twice as long.", "step_energy_meV_per_period": {"r²SCAN+rVV10": 639, "PBEsol": 619, "RPBE": 464, "LDA": 658}, "step_energy_meV_per_ang": {"r²SCAN+rVV10": 146.0, "PBEsol": 141.5, "RPBE": 103.0, "LDA": 152.4}, "agreement": "The methods agree on its sign, and their range is 33% of their mean.", "changes_in_PBEsol's_energy_per_period_in_numerical_checks": {"a slab about 13 Å thick in place of 18": "+2 meV (0%)", "a k-mesh about 1.25 times as coarse each way": "-6 meV (1%)", "the two flat slabs of the nearest thicknesses in place of the line through all": "+0 meV (0%)"}, "vicinal_face's_surface_energy_J_per_m2": {"r²SCAN+rVV10": 2.012, "PBEsol": 1.8, "RPBE": 1.228, "LDA": 1.978}, "vicinal_face's_work_function_eV": {"r²SCAN+rVV10": 4.67, "PBEsol": 4.69, "RPBE": 4.36, "LDA": 4.96}, "step_dipole_debye_per_period": {"r²SCAN+rVV10": 0.296, "PBEsol": 0.278, "RPBE": 0.26, "LDA": 0.267}, "change_in_PBEsol's_dipole_on_the_thinner_slab": "+0.005 debye (2%)", "in_PBEsol": {"missing_neighbours_per_period_beyond_the_terraces'": 4.0, "estimate_from_the_terrace's_energy_and_square_roots_of_neighbour_counts_meV_per_period": 846, "fall_in_the_step's_energy_by_relaxation_meV_per_period": 84, "slab": {"face": "(354)", "atoms": {"Cu": 70}, "thickness_in_the_terrace's_layers": 8.8, "cell_ang": [[4.372, 0.0, 0.0], [-1.457, 10.304, 0.0], [0.0, 0.0, 29.4]], "upper_face's_atoms_that_lack_neighbours": ["Cu at 2.55 1.35 23.26; 6 neighbours; moved by +0.00 -0.09 -0.14; bonds -2.8%; d centre -2.33 eV", "Cu at 0.36 0.17 23.07; 8 neighbours; moved by +0.00 -0.04 -0.08; bonds -1.2%; d centre -2.51 eV", "Cu at 1.10 9.25 22.86; 9 neighbours; moved by +0.00 -0.03 -0.04; bonds -0.7%; d centre -2.60 eV", "Cu at -1.09 8.03 22.62; 9 neighbours; moved by +0.01 -0.01 -0.03; bonds -0.6%; d centre -2.60 eV", "Cu at 1.10 6.81 22.38; 9 neighbours; moved by +0.01 +0.01 -0.02; bonds -0.6%; d centre -2.60 eV", "Cu at 3.28 5.58 22.14; 9 neighbours; moved by +0.01 +0.02 +0.00; bonds -0.5%; d centre -2.58 eV", "Cu at 1.10 4.35 21.92; 9 neighbours; moved by +0.01 +0.02 +0.02; bonds -0.3%; d centre -2.56 eV", "Cu at 3.27 3.12 21.69; 10 neighbours; moved by -0.01 +0.03 +0.05; bonds -0.1%; d centre -2.68 eV", "Cu at 1.07 1.91 21.43; 11 neighbours; moved by -0.03 +0.06 +0.04; bonds -0.1%; d centre -2.81 eV"]}}, "terrace's_surface_energy_J_per_m2": {"r²SCAN+rVV10": 1.822, "PBEsol": 1.613, "RPBE": 1.095, "LDA": 1.774}, "terrace's_work_function_eV": {"r²SCAN+rVV10": 4.92, "PBEsol": 4.92, "RPBE": 4.56, "LDA": 5.18}, "bulk_lattices_ang": {"r²SCAN+rVV10": {"a": 3.571}, "PBEsol": {"a": 3.57}, "RPBE": {"a": 3.677}, "LDA": {"a": 3.528}}, "run_times": ["r²SCAN+rVV10 fit of a bulk lattice, in VASP (1 atoms): 269 s on 16 vCPUs (AMD EPYC).", "PBEsol fit of a bulk lattice, in VASP (1 atoms): 50 s on 16 vCPUs (AMD EPYC).", "RPBE fit of a bulk lattice, in VASP (1 atoms): 55 s on 16 vCPUs (AMD EPYC).", "LDA fit of a bulk lattice, in VASP (1 atoms): 34 s on 16 vCPUs (AMD EPYC).", "PBEsol relaxation of a slab, in VASP, 2 runs (50 to 70 atoms): 1,649 to 2,129 s each on 32 vCPUs (AMD EPYC, Intel Xeon).", "r²SCAN+rVV10 single point of a slab, in VASP (70 atoms): 10,188 s on 32 vCPUs (AMD EPYC).", "PBEsol relaxation of a slab, in VASP, 10 runs (4 to 13 atoms): 33 to 395 s each on 16 vCPUs (AMD EPYC, Intel Xeon).", "r²SCAN+rVV10 single point of a slab, in VASP, 10 runs (4 to 13 atoms): 182 to 1,030 s each on 16 vCPUs (AMD EPYC, Intel Xeon).", "PBEsol single point of a slab, in VASP, 3 runs (50 to 70 atoms): 2,056 to 4,816 s each on 32 vCPUs (AMD EPYC, Intel Xeon).", "PBEsol single point of a slab, in VASP, 10 runs (4 to 13 atoms): 43 to 383 s each on 16 vCPUs (AMD EPYC, Intel Xeon).", "RPBE single point of a slab, in VASP (70 atoms): 3,703 s on 32 vCPUs (AMD EPYC).", "RPBE single point of a slab, in VASP, 10 runs (4 to 13 atoms): 32 to 542 s each on 16 vCPUs (AMD EPYC, Intel Xeon).", "LDA single point of a slab, in VASP (70 atoms): 4,582 s on 32 vCPUs (AMD EPYC).", "LDA single point of a slab, in VASP, 10 runs (4 to 13 atoms): 43 to 362 s each on 16 vCPUs (AMD EPYC, Intel Xeon)."]}